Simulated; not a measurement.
{"formula": "ZrTe1.5Se1.5", "space_group": "P2_1/m", "property": "random alloy", "of": {"alloy": "Zr(Te1-xSex)3", "x": 0.5}, "method": {"name": "r²SCAN+rVV10 on a special quasirandom cell of 80 atoms, at 0 K and without the entropy of mixing; the gap is HSE06's without spin–orbit coupling, self-consistent on one k-point, plus what a dense mesh adds in the end members, and with degenerate band edges averaged", "program": "The DFT code, and icet 4.0 for the arrangement", "known_error": "In our tests on 27 semiconductors to which it gave under 1 eV, HSE06 missed the measured gap by 0.2 eV on average."}, "notes": ["A point with no name holds a band edge of an end member, and in the alloy may lie on a valley's slope.", "Te is spread evenly over 3 kinds of site, though real atoms may prefer one.", "The formation energy is relative to ω-Zr (lower in r²SCAN+rVV10 than its usual form), trigonal Se and trigonal Te.", "Coordinates of k are in the reciprocal axes of the conventional cell."], "structure": {"cell": {"a": 5.684, "b": 3.875, "c": 10.036, "beta": 97.51}, "sites": [["Zr", "2e", 0.2144, 0.25, 0.3434], [{"Te": 0.5, "Se": 0.5}, "2e", 0.0499, 0.25, 0.8227], [{"Te": 0.5, "Se": 0.5}, "2e", 0.606, 0.25, 0.8285], [{"Te": 0.5, "Se": 0.5}, "2e", 0.7373, 0.25, 0.4473]], "relaxed_in": "r²SCAN+rVV10", "starting_structure": "one between the relaxed ZrTe3 and ZrSe3, both begun in the structure of ZrTe3, which is a measured one from the Crystallography Open Database"}, "values": {"band_gap_eV": 0.26, "band_gap_with_spin_orbit_eV": null, "gap_type": "indirect", "valence_top_at": "Γ", "conduction_bottom_at": "zone-boundary point k = (0.5, 0, 0)", "least_direct_gap_eV": 0.8, "gaps_to_the_conduction_edge_at_other_points_eV": {"near k = (0.5, 0, −0.4)": 0.33, "near k = (0.49, 0.31, −0.32)": 0.38, "zone-boundary point k = (0.5, 0.5, 0)": 0.5, "zone-boundary point k = (0, 0, 0.5)": 0.66, "near k = (0.11, 0, −0.3)": 0.74}, "bowing_at_this_x_eV": null, "end_members_gaps_in_this_structure_eV": {"ZrSe3": 1.04}, "mixing_energy_meV_per_atom": 22.0, "interaction_parameter_eV_per_shared_site": 0.117, "formation_energy_eV_per_atom": -1.015, "density_g_per_cm3": 6.08, "volume_Å3_per_atom": 27.4, "volume_above_vegards_law_percent": 2.6}, "ground_state": {"method": "r²SCAN+rVV10", "program": "dft", "energy_above_hull_meV_per_atom": 83}, "notes_on_the_results": {"notes": ["The gap with spin–orbit coupling has no value, since the coupling may have inverted r²SCAN+rVV10's bands, whose gap is 0.02 eV without it. Taken as it stands, the coupling's change of −0.03 eV would give 0.23 eV.", "The bowing has no value, since ZrTe3 has no gap in this structure.", "Among measured and predicted phases the hull is of ZrSe2 (P-3m1), ZrTe5 (Cmcm) and Te, and lies 61 meV per atom below the end members in this structure, from which the mixing energy is taken.", "The structure is the supercell's average, in ZrTe3's symmetry, and the atoms lie up to 0.31 Å from its sites. A learned potential took the relaxation's first steps, and DFT finished it."]}, "run_times": {"this_property": ["r²SCAN+rVV10 single point, 4 runs (8 atoms): from 11 s (150 k-points, spin-polarised, light settings) to 19 s (40 k-points, spin-polarised) on 4 vCPUs, summing to 55 s.", "r²SCAN+rVV10 relaxation (8 atoms, 168 k-points, 10 steps): 29 s on 16 vCPUs (Intel Xeon).", "r²SCAN+rVV10 relaxation (8 atoms, 392 k-points, 6 steps): 37 s on 4 vCPUs (AMD EPYC 9R45).", "r²SCAN+rVV10 single point with band energies (8 atoms, 192 k-points, bands at 282 k-points): 3 s on one H100 GPU.", "r²SCAN+rVV10 single point with density of states (8 atoms, 80 k-points, 640-point k-mesh for the density of states): 23 s on 4 vCPUs (Intel Xeon Gold 6455B).", "r²SCAN+rVV10+SOC single point with density of states (8 atoms, 80 k-points, 640-point k-mesh for the density of states): 25 s on 16 vCPUs (AMD EPYC).", "The learned potential PET-MAD, first guess at the structure, which DFT may not use (8 atoms): 12 s on 4 vCPUs (AMD EPYC).", "r²SCAN+rVV10 single point, 6 runs (8 atoms): from 9 s (48 k-points, spin-polarised) to 18 s (256 k-points) on 4 vCPUs (AMD EPYC), summing to 76 s.", "r²SCAN+rVV10 relaxation, 4 runs: from 9 s (8 atoms, 80 k-points, 7 steps) to 2.7 min (80 atoms, 2×2×2 k-mesh, 7 steps) on 16 vCPUs (AMD EPYC), summing to 3.2 min.", "r²SCAN+rVV10 single point with band energies, 2 runs: 9 s (8 atoms, 120 k-points, bands at 191 k-points) and 65 s (80 atoms, 1 k-point, bands at 8 k-points) on 16 vCPUs (AMD EPYC).", "r²SCAN+rVV10 single point with band energies, 4 runs (8 atoms): from 6 s (10 k-points, bands at 7 k-points) to 11 s (120 k-points, bands at 11 k-points) on 4 vCPUs (AMD EPYC), summing to 35 s.", "The learned potential PET-MAD, relaxations of the shaken end members, with the choice of their supercell (80 atoms): 74 s on 4 vCPUs (AMD EPYC).", "HSE06 single point with band energies, 3 runs (8 atoms, bands at 7 k-points): from 21 s (80 k-points) to 25 s (72 k-points) on 16 vCPUs (AMD EPYC), summing to 70 s.", "icet and the learned potential PET-MAD, search for a special quasirandom structure, and its relaxation to start DFT from (80 atoms): 80 s on 4 vCPUs (AMD EPYC).", "r²SCAN+rVV10+SOC single point with band energies (8 atoms, 10 k-points, bands at 7 k-points): 14 s on 4 vCPUs (AMD EPYC).", "r²SCAN+rVV10+SOC single point with band energies (80 atoms, 1 k-point, bands at 2 k-points): 90 s on 16 vCPUs (AMD EPYC).", "HSE06 single point with unfolded bands (80 atoms, 1 k-point, bands at 7 k-points): 46 min on 32 vCPUs (AMD EPYC).", "Together these used 27 vCPU-hours and 3 s of an H100.", "Of these, the runs added for a random alloy's supercell (methods run: r²SCAN+rVV10, a learned potential, HSE06, r²SCAN+rVV10+SOC) used 27 vCPU-hours and 3 s of an H100.", "A calculation may also rest on runs that weren't added for it.", "Its runs, timed or not, include those on its pure end members."]}}